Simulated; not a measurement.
{"formula": "Zn2Ti3O8", "space_group": "P4_332", "property": "barrier to an ion's migration", "of": {"ion": "Zn", "charge": 2, "mechanism": "interstitial", "path": "the easiest"}, "method": {"name": "r²SCAN in a supercell, on paths from nudged elastic bands in the learned potential PET-MAD", "program": "The DFT code, with UPET 0.3.1 and ASE 3.30 for the paths", "known_error": "For insulators' own interstitials we have compared only four barriers with measurements, and plain r²SCAN was 0.2 to 0.4 eV too low for F in three fluorites, and 0.06 for Ag in AgBr; the highest of those barriers is about 1.0 eV."}, "notes": ["The barrier is the least energy, above the lowest form of one isolated interstitial, at which the hops that were found join into an endless path. The energy to make the interstitial, its binding to other defects, and zero-point motion are left out.", "The supercell has 52 atoms and repeats every 8.4 Å, with the crystal's lattice held. The interstitial is made by adding Zn²⁺, against a uniform background charge, so no polaron goes with it.", "The potential's own figures, the hops' lengths and the size corrections come from structures that the learned potential PET-MAD relaxed and DFT didn't. The potential was trained on r²SCAN, and has no notion of charge.", "Each energy has its own size correction, for the strain between the defect and its periodic copies, which the potential finds in a cell of 208 atoms. By a sum over point charges, the charge's interaction with its copies makes the barrier too low by about 0.4 eV divided by the static permittivity, which wasn't calculated.", "The search follows a limited number of forms and hops, and can miss a lower path.", "Fixed settings of the search for hops, unless a run says otherwise: BFGS relaxes the defect's forms to 0.015 eV/Å or for 150 steps, whichever comes first. Each hop is first relaxed halfway along, in up to 5 of the roomiest ways past the atoms in between. Only hops that may bear on a barrier, and a few more, get a band, by one of those ways. Another way gets one only if its middle lies below that band's top, so a lower way can be missed. A band starts with 5 to 9 images between its ends, and has springs of 1 eV/Å² and the improved tangent. FIRE moves it to 0.3 eV/Å or for 25 steps, and then, with its top image climbing and looser limits for the others, to 0.04 eV/Å or for 80 steps. A band that passes a resting place is split there. A top image that hasn't settled is then moved on its own, by BFGS. A hop is given up if its ends relax to other places, if over 0.12 eV/Å is left on its top image, or if an atom jumps over 2.2 Å between images. In a larger cell BFGS relaxes each form and saddle to 0.01 eV/Å or for 110 steps, with a saddle kept from moving along its band. Any band still running 120 minutes into the search is stopped, and so is any relaxation at 180 minutes.", "Fixed settings of DFT's correction of a hop: it takes up to 10 quasi-Newton steps, which start from the potential's force constants and move no atom over 0.2 Å. They end once the next is predicted to change the energy by under 0.02 eV, or 0.06 after the last that is allowed, and that change is added. A saddle whose first forces reach 0.15 eV/Å (rms) is also tested by a step off it, if any step is left.", "The remaining notes are on the crystal's structure and ground state.", "In a wide-gap oxide of Ti, V, Nb, Ta, Mo or W, the gap in r²SCAN is typically 0 to 15% below the measured edge of absorption, by our tests."], "caution": "The crystal's structure or ground state is in some doubt; see the notes after the results.", "structure": {"cell": {"a": 8.375}, "sites": [["Zn", "8c", 0.2565, 0.2565, 0.2565], ["Ti", "12d", 0.125, 0.3628, 0.8872], ["O", "8c", 0.3916, 0.3916, 0.3916], ["O", "24e", 0.1071, 0.1397, 0.3911]], "relaxed_in": "r²SCAN", "starting_structure": "a calculated one from the Open Quantum Materials Database"}, "values": {"barrier_eV": 2.09, "path_crosses_the_crystal": "in all three directions", "hops_calculated_in_DFT": [{"between": "two like interstitial sites", "atoms_move_in_step": false, "atoms_move_by_Å": [3.52, 3.52], "saddle_above_the_lowest_form_eV": 2.09}], "neighbours_of_the_ion_that_moves_fastest_at_the_saddle": {"at_the_limiting_saddle": "3 O at 1.81 to 1.95 Å, 1 more O at 2.38 Å and 2 Ti at 2.59 to 3.00 Å", "nearest_other_atom_there": "O at 2.90 Å", "nearest_O_there_had_they_not_moved": "1.62 to 2.02 Å", "nearest_O_when_it_is_on_its_lattice_site": "4 at 1.95 Å"}, "size_correction_in_the_barrier_eV": 0.06, "by_the_learned_potential_alone": {"barrier_eV": 2.04, "energies_along_the_limiting_hop_without_size_correction_eV": [0.0, 0.92, 1.91, 1.98, 1.51, 1.08, 1.67, 1.77, 1.58, 0.54, 0.01]}}, "ground_state": {"method": "r²SCAN", "program": "dft", "energy_above_hull_meV_per_atom": 0, "magnetic_order": "none"}, "notes_on_the_results": {"notes": ["As the potential relaxes it, without DFT, the interstitial is at (0.12, 0.87, 0.37), with 6 O at 2.10 Å and 6 Ti at 2.98 Å.", "In the potential, and before any correction for the cell's size, the limiting hop has a resting place on the way, 0.90 eV below the saddle.", "On the potential's interstitial and saddle, r²SCAN found forces of 0.23 eV/Å (rms). Relaxing them in r²SCAN moved atoms by up to 0.05 Å. That took 1 step for the interstitial and 1 step for the saddle.", "Of 2 candidate hops, the potential has a finished band for each. With no correction for the cell's size, it has the limiting hop's top at 1.98 eV. The lowest hop that this calculation left to the potential is one of 5.13 Å along ⟨211⟩, with its top at 2.72 eV.", "In the supercell the potential has 1.98 eV for the saddle that limits its own easiest path, and on the same structures, with no atom moved, a second potential, PET-OMat, has 1.99 eV.", "The remaining notes are on the crystal's structure and ground state.", "Learned potentials relaxed some other structures of this formula and put them higher, and DFT didn't calculate them, so one may still be lower."]}, "run_times": {"this_property": ["The learned potential PET-MAD, relaxations and nudged elastic bands for an interstitial's hops, then single points of the smaller cell in PET-OMat (53 atoms, at least 2 paths, minima and saddles relaxed again with 209 atoms): 4.7 min on 16 vCPUs (AMD EPYC).", "The learned potential PET-MAD, finite-difference Hessian to precondition DFT's steps, 2 runs (53 atoms): 47 to 52 s each on 4 vCPUs (AMD EPYC).", "r²SCAN single point, 5 runs (53 atoms, 1 k-point, charged cell): 13 to 16 s each on 4 vCPUs (AMD EPYC), summing to 73 s.", "Together these used 87 vCPU-minutes."]}}